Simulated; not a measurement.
{"formula": "Na2BaCd2Sn2", "space_group": "R-3m", "property": "optical response and colour of a metal", "method": {"name": "r²SCAN", "program": "dft", "known_error": "In our tests on 21 metals, its reflectance near 633 nm missed the measured one by 4 percentage points in the median, but by 19 to 28 in copper, TiN and AuAl₂, and in an earlier test by 38 in VN."}, "notes": ["The spectrum is that of independent particles, without local fields or spin–orbit coupling. The free electrons' damping isn't calculated, but taken as 0.1 eV. The transitions between bands are smeared by 0.1 eV, and their lifetimes, which would smooth peaks and dips, are left out.", "A reflectance is a flat surface's at normal incidence, and the colour is that of its mirror reflection in daylight. They and ε are means over polarisations. The film is free-standing and has that mean ε, and the sunlight is AM1.5G. The sphere is far smaller than the wavelength, and a value for a range is a mean over photon energy.", "The lowest plasmon is taken as the first energy at which ε₁ rises through zero with an ε₂ under 2, or under 5 if that zero is sharp. The strongest peak of energy loss can lie far higher. Over 8 eV ε₁ often grazes zero, so the plasmon can be many eV wide, and another zero could have counted. Its energy hasn't been tested against measurement."], "values": {"unscreened_plasma_energy_of_free_electrons_eV": 1.64, "least_unscreened_plasma_energy_over_polarisations_eV": 1.26, "polarisation_of_plasmon_and_onset": "across c", "lowest_plasmon_eV": 9.74, "interband_onset_eV": null, "reflectance_percent": {"450 nm": 50, "550 nm": 45, "633 nm": 44, "650 nm": 45}, "permittivity_at_633_nm": {"ε1": 7.7, "ε2": 16}, "interband_ε2": {"0.5 eV": 7.9, "0.75 eV": 5.6, "1 eV": 17, "1.25 eV": 14, "1.5 eV": 16, "2 eV": 17, "3 eV": 16, "5 eV": 4.6}, "colour_CIELAB": {"L*": 73, "a*": 2, "b*": -5, "C*": 5}, "sunlight_absorbed_by_an_opaque_piece_percent": 54, "daylight_through_a_10_nm_film_percent": 26, "width_of_hyperbolic_range_eV": 0.0, "absorption_of_a_small_sphere_in_water_um2_per_um3": {"400 to 700 nm": 12, "700 to 1350 nm": 3.8}, "mean_interband_ε2_from_800_to_2500_nm": 12}, "structure": {"cell": {"a": 4.963, "c": 29.575}, "sites": [["Na", "6c", 0, 0, 0.1387], ["Ba", "3a", 0, 0, 0], ["Cd", "6c", 0, 0, 0.4188], ["Sn", "6c", 0, 0, 0.2534]], "relaxed_in": "r²SCAN", "starting_structure": "a calculated one from the Alexandria database"}, "ground_state": {"method": "r²SCAN", "program": "dft", "energy_above_hull_meV_per_atom": 0, "magnetic_order": "none"}, "notes_on_the_results": {"notes": ["The free electrons' plasma energy is 1.64 eV (1.8 across c and 1.3 along c). The plasmon is given for light polarised across c, where the crystal conducts best. That polarisation's ε₁ first rises through zero at 0.32 eV, but with an ε₂ of 27 that is too damped to count as a plasmon. The lowest zero that is sharp, or has little loss, is the plasmon at 9.74 eV.", "Up to 8 eV, the mean ε₂ of the transitions between bands has local peaks of 21 at 1.7 eV and 19 at 2.7 eV. For light polarised across c, the ε₂ of the transitions between bands is already over 1 at 0.3 eV, the lowest energy that is looked at, so no onset is given. A clear window, in which it stays under 1 just above the plasmon, is looked for only where the plasmon lies under 5 eV.", "At 633 nm, by axis, ε is 7.5 + 20i across c and 8.1 + 8.4i along c. Depending on the polarisation, it reflects 50% across c and 34% along c, a contrast of 16 points.", "The absorption of a small sphere of it in water has no strong, clear peak between 0.5 and 5 eV, but rises to 123 μm² per μm³ by 5 eV. The sphere's plasmon needs ε₁ near −3.5 and a small ε₂.", "From 2.68 eV to 4.37 eV, ε₁ is negative for one polarisation and positive for another. But to count as hyperbolic it has to be larger in size than ε₂ in both, and no such range is 0.05 eV wide. Within that stretch it comes nearest at 3.07 eV, where ε is −8.6 + 18i across c and 4.8 + 9.9i along c."]}, "run_times": {"this_property": ["r²SCAN single point with independent-particle optics (7 atoms, 338 k-points, 169-point k-mesh for the optics, 112 bands, k·p interpolation between the k-points): 69 s on 4 vCPUs (Intel Xeon)."]}}